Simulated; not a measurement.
{"formula": "ZrTiF6", "space_group": "R-3m", "property": "phonon spectrum", "method": {"name": "harmonic phonons by finite displacements in r²SCAN+U", "program": "The DFT code for the forces and phonopy 4.13 for the interpolation, with our own scripts for the force constants and sums", "known_error": "In our tests of r²SCAN on magnetic insulators, mostly with a U, the highest optical frequency at Γ, without any longitudinal shift, was typically 1% from the measured one and at worst 35% (17 crystals), and the entropy, which lacks the spins' part, up to 22% too low (4)."}, "notes": ["The force constants are from frozen waves at 6 distinct wavevectors, on a superlattice that is at least 11 Å across.", "Its magnetic state has less symmetry than its space group, as has any distortion that comes with it, which can split modes, and where it makes two kinds of one named point, the softer is listed.", "The LO–TO splitting is from Born charges and ε∞ found by perturbation theory with PBEsol+U, on the crystal as relaxed in PBEsol+U, with a U of 4 eV on Ti, so the longitudinal modes and the highest frequency are less sure than the rest.", "The optical frequencies at Γ are without the shift of the longitudinal modes.", "The sums over the modes are given whether or not the crystal survives to each temperature, and leave out anharmonicity, thermal expansion and the spins' part.", "An instability between the calculated wavevectors could be missed, as could a weak one to a uniform strain.", "The Debye temperature is that of a Debye spectrum with the same mean frequency, and can lie far from the usual one, which rests on the sound waves.", "Wavevectors q are in the reciprocal axes of the conventional cell.", "The remaining notes are on the crystal's structure and ground state.", "In our tests on five chlorides and bromides, the gap in r²SCAN with a U was up to 1.5 eV too narrow. We have tested no fluoride, whose gap may be several eV too narrow.", "r²SCAN+U can choose the wrong magnetic order, or give one to a crystal that really has none.", "With a U, an order of the d orbitals can distort a crystal far more than it really does."], "caution": "Some of these results are doubtful; see the notes after them.", "values": {"has_imaginary_modes": false, "highest_frequency_cm-1": 631, "optical_frequencies_at_gamma_cm-1": [19, 21, 23, 133, 133, 162, 191, 210, 211, 225, 225, 229, 296, 311, 311, 478, 479, 505, 507, 508, 593], "highest_longitudinal_frequency_at_gamma_cm-1": 631, "frequencies_at_zone_boundary_cm-1": {"q = (0, 1/2, 1)": [21, 48, 59, 92, 108, 114, 144, 145, 155, 169, 182, 190, 190, 192, 232, 316, 331, 356, 467, 507, 509, 513, 559, 590], "q = (0, 0, 3/2)": [87, 88, 96, 96, 107, 120, 136, 147, 148, 203, 207, 207, 224, 224, 253, 274, 274, 276, 452, 454, 515, 516, 601, 603], "q = (1/2, 0, 1/2)": [90, 92, 94, 96, 102, 103, 133, 145, 151, 203, 208, 218, 222, 222, 248, 254, 271, 297, 452, 454, 512, 515, 603, 605]}, "dispersion_cm-1": {"(ζ, 0, 0)": {"ζ = 0": [0, 0, 0, 19, 21, 23, 133, 133, 162, 191, 211, 225, 225, 229, 237, 296, 311, 313, 478, 479, 505, 508, 593, 631], "ζ = 3/8*": [60, 77, 80, 87, 89, 118, 119, 143, 153, 203, 204, 210, 218, 220, 229, 276, 300, 305, 461, 465, 511, 512, 595, 610], "ζ = 3/4*": [34, 74, 84, 99, 102, 126, 134, 139, 148, 181, 207, 213, 214, 225, 241, 272, 278, 330, 453, 476, 507, 517, 591, 603], "ζ = 9/8*": [60, 74, 80, 83, 93, 116, 137, 142, 142, 202, 204, 211, 214, 221, 236, 280, 300, 304, 460, 465, 512, 514, 594, 607], "ζ = 3/2": [23, 48, 59, 91, 108, 114, 144, 145, 155, 169, 184, 189, 190, 194, 232, 316, 332, 355, 463, 507, 509, 513, 559, 591]}, "(ζ, ζ, 0)": {"ζ = 0": [0, 0, 0, 19, 21, 23, 133, 133, 162, 191, 211, 225, 225, 229, 237, 296, 311, 313, 478, 479, 505, 508, 593, 631], "ζ = 1/6*": [27, 55, 59, 74, 90, 105, 125, 137, 156, 192, 214, 216, 220, 223, 249, 266, 293, 316, 460, 475, 505, 513, 594, 617], "ζ = 1/4*": [43, 78, 81, 96, 98, 126, 131, 139, 152, 183, 209, 213, 218, 219, 241, 254, 295, 326, 453, 477, 506, 514, 592, 605], "ζ = 1/3*": [60, 75, 94, 97, 106, 121, 136, 138, 152, 172, 194, 204, 205, 211, 225, 282, 313, 339, 454, 485, 508, 513, 581, 598], "ζ = 1/2": [23, 48, 59, 91, 108, 114, 144, 145, 155, 169, 184, 189, 190, 194, 232, 316, 332, 355, 463, 507, 509, 513, 559, 591]}, "(0, 0, ζ)": {"ζ = 0": [0, 0, 0, 19, 21, 23, 133, 133, 162, 210, 211, 225, 225, 225, 229, 297, 311, 311, 478, 479, 507, 508, 593, 627], "ζ = 3/8*": [33, 34, 36, 37, 39, 43, 133, 134, 158, 210, 211, 223, 224, 224, 231, 295, 308, 308, 473, 474, 510, 510, 593, 625], "ζ = 3/4*": [57, 57, 65, 70, 70, 84, 136, 136, 148, 211, 212, 219, 220, 220, 237, 291, 298, 298, 463, 465, 513, 514, 594, 618], "ζ = 9/8*": [77, 78, 90, 92, 93, 120, 134, 142, 142, 210, 210, 210, 220, 220, 246, 282, 283, 283, 455, 457, 514, 515, 596, 609], "ζ = 3/2": [87, 88, 96, 96, 107, 120, 136, 147, 148, 203, 207, 207, 224, 224, 253, 274, 274, 276, 452, 454, 515, 516, 601, 603]}}, "density_of_states": {"bin_width_cm-1": 40, "percent_of_modes": [2, 8, 13, 14, 8, 16, 3, 6, 4, 0, 0, 7, 10, 0, 6, 2]}, "mean_frequency_cm-1": 260, "mean_frequency_by_element_cm-1": {"Zr": 247, "Ti": 262, "F": 261}, "debye_temperature_of_the_mean_frequency_K": 498, "widest_gap_cm-1": 96, "branch_groups": [{"branches": 18, "range_cm-1": [0, 356], "kinetic_energy_percent": {"F": 71, "Ti": 16, "Zr": 13}}, {"branches": 4, "range_cm-1": [452, 517], "kinetic_energy_percent": {"F": 87, "Zr": 12}}, {"branches": 2, "range_cm-1": [559, 631], "kinetic_energy_percent": {"F": 91}}], "zero_point_energy_meV_per_atom": 48.3, "vibrational_free_energy_meV_per_atom": {"50 K": 48, "100 K": 45, "200 K": 30, "298 K": 6, "600 K": -107, "1000 K": -314}, "vibrational_entropy_J_per_K_mol_atoms": {"50 K": 3.0, "100 K": 8.9, "200 K": 19.4, "298 K": 27.4, "600 K": 43.3, "1000 K": 55.7}, "isochoric_heat_capacity_J_per_K_mol_atoms": {"50 K": 5.5, "100 K": 11.8, "200 K": 18.4, "298 K": 21.2, "600 K": 23.9, "1000 K": 24.5}, "isochoric_specific_heat_at_298_K_J_per_g_K": 0.671, "mean_on_site_force_constant_N_per_m": {"Zr": 465, "Ti": 220, "F": 113}, "rms_displacement_along_one_axis_at_298_K_Å": null, "rms_displacement_along_one_axis_at_0_K_Å": null, "rms_displacement_by_axis_at_298_K_Å": null}, "structure": {"cell": {"a": 5.866, "c": 14.2}, "sites": [["Zr", "3a", 0, 0, 0], ["Ti", "3b", 0, 0, 0.5], ["F", "18h", 0.1622, 0.8378, 0.082]], "relaxed_in": "r²SCAN+U (U = 1.4 eV on Ti)", "starting_structure": "a measured one from the Crystallography Open Database"}, "ground_state": {"method": "r²SCAN+U", "program": "dft", "energy_above_hull_meV_per_atom": 34, "magnetic_order": "antiferromagnetic"}, "notes_on_the_results": {"notes": ["No mode is imaginary at the wavevectors that were calculated. Between them the interpolation dips to 8i cm⁻¹ in a few modes, which is probably its own error. Calculated directly at q = (1/8, 0, 1/2), where it gave 8i, the lowest mode is 27 cm⁻¹.", "The zone's boundary is listed only where a wave doubles the cell. The softest mode there has 100% of its kinetic energy on F. F moves furthest.", "The displacements are unsettled and may be far off, and the sums at 50 to 200 K are less sure than the rest, since they rest on the longest waves, which the interpolation makes too soft.", "The forces are those of its calculated antiferromagnetic order at 0 K.", "Its d or f orbitals are ordered, and how its modes split depends on which of their states the search found.", "The dispersion's lines are in the reciprocal axes of the conventional cell, and run from Γ up to the wave that doubles the primitive cell. A point with * is interpolated, which is least sure for the lowest branches, and can make a real mode imaginary. At ζ = 0 the longitudinal modes have their shift for that direction. The moments make some equivalent directions unlike. Each line is only one of those, and its indices don't say which. Here the interpolation may well make the lowest modes too soft.", "The remaining notes are on the crystal's structure and ground state.", "The crystal's structure is within 0.1 Å of space group Fm-3m.", "The crystal's relaxation began in space group Fm-3m with 8 atoms in the primitive cell, and didn't keep that symmetry."]}, "run_times": {"this_property": ["r²SCAN+U single point, 77 runs (spin-polarised): from 14 s (16 atoms, 96 k-points) to 6.5 min (64 atoms, 24 k-points) on 16 vCPUs, summing to 96 min.", "PBEsol+U single point, 4 runs (16 atoms, spin-polarised): from 8 s (24 k-points, light settings) to 17 s (36 k-points) on 4 vCPUs (AMD EPYC), summing to 48 s.", "PBEsol+U search for the lowest filling of the orbitals, 2 runs (16 atoms, 8 k-points, spin-polarised, light settings): 6 to 39 s each on 4 vCPUs (AMD EPYC).", "PBEsol+U relaxation, 2 runs (16 atoms, spin-polarised): 13 s (36 k-points, 7 steps) and 18 s (150 k-points, 2 steps) on 16 vCPUs (AMD EPYC).", "PBEsol+U single point with band energies, 2 runs (16 atoms, 150 k-points, spin-polarised): 13 s (bands at 40 k-points) and 25 s (bands at 97 k-points) on 16 vCPUs (AMD EPYC).", "PBEsol+U DFPT permittivity and Born charges with their ground state (16 atoms, 60 k-points, 96-point k-mesh for the field's response in a reduced basis, spin-polarised): 3.4 min on 16 vCPUs (AMD EPYC).", "phonopy, phonon spectrum and thermal properties from given force constants (8 atoms): 2 s on 4 vCPUs (AMD EPYC).", "phonopy, phonon density of states from given force constants (8 atoms): 2 s on 4 vCPUs (AMD EPYC).", "phonopy, phonon dispersion from given force constants (8 atoms): 2 s on 4 vCPUs (AMD EPYC).", "Together these used 27 vCPU-hours."]}}